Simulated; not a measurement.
{"formula": "Zr3Zn", "space_group": "Pm-3n", "property": "electric field gradients and quadrupole couplings", "method": {"name": "r²SCAN", "program": "dft", "known_error": "In our tests on 74 crystals, 83 quadrupole couplings of various elements lay typically 10% from the measured ones, and within 25% four times in five, though small ones can be far off."}, "notes": ["The gradients are for atoms at rest. Vzz is the tensor's principal value of largest size. A coupling is the size of eQVzz/h, for the isotope's tabulated quadrupole moment Q (Stone, IAEA, INDC(NDS)-0833, 2021)."], "values": {"sites": {"Zr": {"Vzz_1e21_V_per_m2": 13.3, "asymmetry": 0.0, "Vzz_axis": "along ⟨100⟩ (towards a neighbouring Zr)", "isotope": "91Zr", "quadrupole_coupling_size_MHz": 56.8, "highest_NQR_line_MHz": 17.0}, "Zn": {"Vzz_1e21_V_per_m2": 0.0}}}, "structure": {"cell": {"a": 5.485}, "sites": [["Zr", "6c", 0.25, 0, 0.5], ["Zn", "2a", 0, 0, 0]], "relaxed_in": "r²SCAN", "starting_structure": "a calculated one from the Alexandria database"}, "ground_state": {"method": "r²SCAN", "program": "dft", "energy_above_hull_meV_per_atom": 37, "magnetic_order": "none"}, "notes_on_the_results": {"notes": ["Among the atoms of Zr, Vzz lies along 3 different directions."]}, "run_times": {"this_property": ["r²SCAN single point with electric field gradients, 2 runs (8 atoms): 11 s (1,024 k-points) and 22 s (2,916 k-points) on 4 vCPUs (AMD EPYC)."]}}